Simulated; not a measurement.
{"formula": "Zn3TeS2", "space_group": "Cc", "property": "point defect", "of": {"defect": "N on S's site", "site": ["S", "4a", 0.4005, 0.2568, 0.6369]}, "method": {"name": "r²SCAN supercell at one k-point, searched from several starting structures in PBEsol, corrected for its size, and set against HSE06's band edges", "program": "VASP 6.6.1, with our DFT code for the band edges and the permittivity, and pydefect 0.10.1 for the correction", "known_error": "Twenty-four acceptors' levels were 0.26 eV from measured ones on average, and mostly too deep; formation energies were 0.5 eV off for Schottky and Frenkel pairs, nearly all in halides, and a like calculation of neutral oxygen vacancies was 0.8 eV off."}, "notes": ["Charges from +1 to −1 were calculated, in a supercell of 48 atoms whose images lie 10.5 Å apart. There, at one mean-value k-point, away from Γ, VASP relaxed eleven defect structures with PBEsol, and then, with r²SCAN, the best at each charge that the defect held. A relaxation stops, often at its first step in the second functional, once it is predicted to gain under 4 meV more in the first or 8 meV in the second, and that gain is counted. One that runs out of steps may have up to 50 meV left. The size correction (after Kumagai and Oba) uses a static permittivity of 9.6 to 9.7 by axis. Of two sites it is on the one that is lowest at a charge of −1, by 0.01 eV in PBEsol. Its other charges were started only there, and on another site its levels may differ.", "N₂ is taken as no richer than at 1000 K and 1 bar, and all else is at 0 K.", "The remaining notes are on the crystal's structure and ground state.", "The gap in r²SCAN is typically 20 to 30% too narrow, by our tests."], "caution": "Some of these results are doubtful; see the notes after them.", "values": {"host_band_gap_eV": 2.58, "stable_charges": [0, -1], "transition_levels": [{"charges": "0/-1", "above_valence_band_eV": 0.07, "below_conduction_band_eV": 2.5, "kind": "shallow acceptor"}], "formation_energy_with_fermi_level_at_valence_band_top_eV": {"0": 2.56, "-1": 2.64}, "formation_energy_with_fermi_level_in_mid_gap_eV": 1.35, "growth_for_these_energies": {"favours_the_defect": "most", "chemical_potentials_from_elements_at_0_K_eV": {"N": -1.03, "S": -1.96}, "in_equilibrium_with": ["the phases into which the crystal would decompose, in its place", "N₂ gas at 1000 K and 1 bar", "elemental Zn", "solid ZnS from the Materials Project"]}}, "structure": {"cell": {"a": 6.892, "b": 11.947, "c": 6.883, "beta": 109.35}, "sites": [["Zn", "4a", 0, 0.0813, 0], ["Zn", "4a", 0.0364, 0.2355, 0.5024], ["Zn", "4a", 0.0448, 0.3992, 0.0326], ["Te", "4a", 0.4021, 0.0859, 0.1348], ["S", "4a", 0.4005, 0.2568, 0.6369], ["S", "4a", 0.4021, 0.4171, 0.1359]], "relaxed_in": "r²SCAN", "starting_structure": "a calculated one from the Alexandria database"}, "ground_state": {"method": "r²SCAN", "program": "our DFT code", "energy_above_hull_meV_per_atom": 42, "magnetic_order": "none"}, "notes_on_the_results": {"notes": ["Aligned by the mean electrostatic potential, HSE06's valence-band top lies 0.33 eV below r²SCAN's, and its conduction-band bottom 0.19 eV above r²SCAN's, whose gap is 2.05 eV with the supercell's settings. These values leave out spin–orbit coupling, which narrows the ground state's gap by 0.10 eV. Unless it is said below, a deep level stays put while those edges move, so its depth changes by that edge's shift.", "The level (0/−1) is shallow: no deeper state of its hole was found by a search that began in PBEsol, and a hydrogen-like model with a calculated band mass of 0.5 free-electron masses binds it by roughly 0.073 eV.", "At a charge of −1, it has 4 Zn at 1.97 Å, where S had 4 Zn at 2.34 to 2.38 Å.", "These energies put the crystal 42 meV per atom above its competing phases of other formulas, so it is taken as level with them, which narrows the chemical potentials' range or fixes them.", "With the Fermi level at the valence-band top, the formation energy is 3.73 eV at a charge of +1. By these runs that charge is never stable, and in a larger cell the defect may not keep it.", "Only the nearest neighbours are listed, so longer bonds may be left out. HSE06 often makes so wide a gap too narrow, by a few tenths of an eV or, in the widest, by over 2 eV, so levels may lie further from one edge or both than is given, and one just inside the true gap may be missed. The edges' error also passes into the formation energies of charged states, and of those with a shallow or localised carrier."]}, "run_times": {"this_property": ["Our DFT code, r²SCAN single point (12 atoms, 36 k-points): 11 s on 4 vCPUs (Intel Xeon 6975P-C).", "Our DFT code, HSE06 single point (12 atoms, 36 k-points): 83 s on 16 vCPUs (Intel Xeon).", "Our DFT code, r²SCAN single point with band energies (12 atoms, 80 k-points, bands at 4 k-points): 13 s on 4 vCPUs (Intel Xeon 6975P-C).", "Our DFT code, r²SCAN DFPT Γ-point phonons, permittivity and Born charges with their ground state (12 atoms, 4×4×4 k-mesh, further k-points of its own for the field's response): 1.8 min on 16 vCPUs (AMD EPYC).", "pydefect, finite-size charge corrections, 10 runs: 1 to 3 s each on 4 vCPUs (AMD EPYC), summing to 22 s.", "Its runs, timed or not, include those on the perfect crystal, and any on an element, but not those behind its hull of competing phases."]}}